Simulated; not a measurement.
{"formula": "ScZr4S8", "space_group": "R-3m", "property": "electric field gradients and quadrupole couplings", "method": {"name": "r²SCAN", "program": "dft", "known_error": "In our tests on 74 crystals, 83 quadrupole couplings of various elements lay typically 10% from the measured ones, and within 25% four times in five, though small ones can be far off."}, "notes": ["The gradients are for atoms at rest. Vzz is the tensor's principal value of largest size. A coupling is the size of eQVzz/h, for the isotope's tabulated quadrupole moment Q (Stone, IAEA, INDC(NDS)-0833, 2021). A site's number counts its element's sites in the structure's order."], "caution": "Some of these results are doubtful; see the notes after them.", "values": {"sites": {"Sc": {"Vzz_1e21_V_per_m2": 0.74, "asymmetry": 0.0, "Vzz_axis": "along c", "isotope": "45Sc", "quadrupole_coupling_size_MHz": 3.96, "highest_NQR_line_MHz": 0.848}, "Zr1": {"Vzz_1e21_V_per_m2": -2.2, "asymmetry": 0.0, "isotope": "91Zr", "quadrupole_coupling_size_MHz": 9.35, "highest_NQR_line_MHz": 2.81}, "Zr2": {"Vzz_1e21_V_per_m2": -2.56, "asymmetry": 0.17, "isotope": "91Zr", "quadrupole_coupling_size_MHz": 10.9, "highest_NQR_line_MHz": 3.25}, "S1": {"Vzz_1e21_V_per_m2": 0.01}, "S2": {"Vzz_1e21_V_per_m2": 1.09, "asymmetry": 0.04, "isotope": "33S", "quadrupole_coupling_size_MHz": 1.84, "highest_NQR_line_MHz": 0.918}}}, "structure": {"cell": {"a": 7.264, "c": 18.217}, "sites": [["Sc", "3a", 0, 0, 0], ["Zr", "3b", 0, 0, 0.5], ["Zr", "9d", 0.5, 0, 0.5], ["S", "6c", 0, 0, 0.2466], ["S", "18h", 0.1662, 0.8338, 0.5843]], "relaxed_in": "r²SCAN", "starting_structure": "a calculated one from the Alexandria database"}, "ground_state": {"method": "r²SCAN", "program": "dft", "energy_above_hull_meV_per_atom": 6, "magnetic_order": "none"}, "notes_on_the_results": {"notes": ["At Zr1, Zr2, S1 and S2, a coarser mesh of k-points may change the gradient by up to a quarter, or by 0.04 × 10²¹ V/m² where it is small.", "At S1 the asymmetry comes out as 0.00, and 33S's coupling and highest NQR line as 0.022 and 0.011 MHz. Only Vzz is given as a value, and it shows only that the gradient is near zero, since in a metal so small a one may be mostly the k-mesh's noise."]}, "run_times": {"this_property": ["r²SCAN single point with electric field gradients (13 atoms, 9×9×9 k-mesh): 9 s on 16 vCPUs (AMD EPYC).", "r²SCAN single point with electric field gradients (13 atoms, 7×7×7 k-mesh): 17 s on 4 vCPUs (AMD EPYC).", "Together these used 3.5 vCPU-minutes."]}}